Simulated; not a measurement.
{"material": "amorphous Nb₂O₅", "defect": "interstitial F", "method": "These results are calculated by density functional theory, in the hybrid HSE06 unless a key names another functional. The film is modelled by 6 periodic cells, with no surface, which were chosen from 8 for a low energy and a wide gap. First the learned potential PET-MAD-S 1.6 quenched them from the melt at about 60 K/ps, with springs to keep hot anions from pairing. r²SCAN then aged each by keeping whichever of over 100 local disturbances lowered it, and r²SCAN+rVV10 relaxed it to zero stress. Plain r²SCAN then relaxed its atoms once more. Each site is a random hollow of a cell. The film only relaxes about the defect, and isn't melted or annealed with it, so an impurity that was there during growth may be bonded otherwise. The search can move the defect by a bond or more, and to another place at each charge. Our plane-wave PAW DFT code relaxed each charge at fixed volume and spin, first in r²SCAN (500 eV) from distorted starts and from the neighbouring charges' structures, and then in HSE06 (450 eV) from the best of those, at Γ. Spin–orbit coupling and zero-point motion are left out. Charged cells have Kumagai and Oba's correction, and vertical levels that of Gake et al., both in our own code, with the film's dielectric constants from perturbation theory in r²SCAN, at Γ in one to three of its cells.", "known_error": "In our tests, mostly on vacancies, H and main-group guests in oxides and nitrides, a site's thermodynamic level in HSE06 moved by 0.05 eV in VASP at the same structures (root mean square), by 0.2 in a cell four times as large, and by 0.2 with 60% more starts, which moved a mean of six sites by 0.1. Most hardly moved, and a few by 1 eV or more. Those starts moved HSE06's vertical levels by 0.4 eV, and formation energies in both HSE06 and r²SCAN by 0.2, apart from two sites in Si₃N₄. Where we compared them, HSE06's gaps of such cells lay from about 1.5 eV under measured ones (SiO₂ and AlN) to about 1 over (Nb₂O₅), so whether a level near an edge is in a real film's gap isn't settled.", "check_against_measurements": "In HSE06, eleven vertical levels in amorphous oxides were 0.9 eV from measured absorption, photoemission and detrapping energies (root mean square), which misses our bar of 0.6, though an absorption also has the attraction that these leave out. The error in a change was 1.2 eV, against 2.1 for predicting none. HSE06's thermodynamic levels in two silicate glasses failed against redox potentials in melts: under 80% of pairs were in order, and changes were worse than predicting none. A melt compensates each charge and these cells don't, and the errors follow the defect's charge, by about 1 eV for each unit.", "warnings": ["Some of these results are doubtful; see the notes after them."], "definitions": "A level is the Fermi level at which two relaxed charges are equal in energy, whatever barrier lies between them. A vertical level keeps the atoms of its first charge, and has no attraction between electron and hole. Each method's edges are its own highest filled and lowest empty levels of the same cell with nothing added. They can be tail states, and they and the film's own traps can lie on the miscoordinated atoms that a fast quench leaves. U is the level at which a charge gains an electron less that at which it loses one. It is given only at sites where every carrier is on or beside the defect, so its mean needn't be the difference of the mean levels. A carrier counts as spread if under about half of it lies in a sphere of 15 atoms' volume. So small a cell can't hold a shallow, hydrogen-like state. A state with no unpaired electron is spin-restricted. Each method has its own state of each charge, which is the lowest that it found, except that one with a spread carrier has to be 0.7 eV lower to count, and one with a carrier trapped elsewhere 0.5 eV. Charges that weren't tried can be lower, as the film itself can trap further carriers. A bond is any contact within 0.45 Å of the covalent radii's sum that no third atom bridges at over 80°. Formation energies have the Fermi level at the method's own valence edge, and exchange atoms with F₂ molecules. They leave out what the glass itself gained, where undoing the defect shows a gain.", "charges_tried": ["0", "−1"], "sites": 6, "levels": [{"charges": "0/−1", "above_valence_edge_in_hse06_ev": {"mean": 0.91, "standard_deviation": 0.2, "sites": 6}, "below_conduction_edge_in_hse06_ev": {"mean": 3.41, "standard_deviation": 0.23, "sites": 6}, "above_valence_edge_by_site_in_hse06_ev": [0.99, 1.02, 0.91, 1.05, 0.95, 0.52], "above_valence_edge_in_r2scan_ev": {"mean": 0.21, "standard_deviation": 0.14, "sites": 6}, "notes_on_hse06": ["At all 6 sites the spin changes on the atoms beside the F, and hardly on the F itself."]}], "vertical_levels": [{"from_charge": "0", "to_charge": "−1", "above_valence_edge_in_hse06_ev": {"mean": 2.85, "standard_deviation": 0.19, "sites": 6}, "below_conduction_edge_in_hse06_ev": {"mean": 1.46, "standard_deviation": 0.2, "sites": 6}, "above_valence_edge_by_site_in_hse06_ev": [2.73, 3.14, 2.99, 2.83, 2.82, 2.6]}], "states_in_hse06": [{"charge": "0", "sites_by_where_its_carriers_lie": {"on or beside the defect": 6}, "sites_where_it_is_the_lowest_of_the_charges_tried_somewhere_in_the_gap": 6, "sites_by_unpaired_electrons": {"1": 6}, "sites_by_element_with_most_spin": {"O": 6}, "spin_on_the_added_F_where_the_state_has_unpaired_electrons": {"mean": 0.02, "standard_deviation": 0.03, "sites": 6}, "bonds_of_the_added_F": {"Nb": {"mean_number": 1.5, "mean_length_angstrom": 2.03}}, "formation_energy_in_hse06_ev": {"mean": -0.71, "standard_deviation": 0.39, "sites": 6}, "formation_energy_in_r2scan_ev": {"mean": -1.05, "standard_deviation": 0.34, "sites": 6}}, {"charge": "−1", "sites_where_it_is_the_lowest_of_the_charges_tried_somewhere_in_the_gap": 6, "sites_by_unpaired_electrons": {"0": 6}, "bonds_of_the_added_F": {"Nb": {"mean_number": 1.5, "mean_length_angstrom": 2.05}}, "formation_energy_in_hse06_ev": {"mean": 0.2, "standard_deviation": 0.39, "sites": 6}, "formation_energy_in_r2scan_ev": {"mean": -0.84, "standard_deviation": 0.33, "sites": 6}}], "film": {"cells": 6, "atoms_in_a_cell": {"Nb": 30, "O": 75}, "atoms_of_all_its_cells_by_number_of_bonds_in_r2scan": {"Nb": {"4": 2, "5": 55, "6": 112, "7": 11}, "O": {"1": 3, "2": 316, "3": 127, "4": 4}}, "density_in_r2scan_rvv10_g_per_cm3": 4.32, "static_dielectric_constant_in_r2scan": 28.46, "electronic_dielectric_constant_in_r2scan": 4.97, "gap_in_hse06_ev": 4.31, "gap_in_r2scan_ev": 3.21, "cells_found_to_trap_one_hole_stably_with_nothing_added_in_hse06": "6 of 6", "level_of_that_hole_above_valence_edge_in_hse06_ev": {"mean": 1.13, "standard_deviation": 0.15, "sites": 6}, "cells_found_to_trap_one_electron_stably_with_nothing_added_in_hse06": "6 of 6", "level_of_that_electron_above_valence_edge_in_hse06_ev": {"mean": 3.94, "standard_deviation": 0.12, "sites": 6}}, "notes_on_the_results": {"warnings": ["A later check found that this learned potential's quench tends to leave Nb₂O₅ too open. We haven't tested how that affects the defects."]}, "run_times": ["a batch of r²SCAN relaxations in our DFT code, 75 runs (105 to 106 atoms): 14 to 1,296 s each on 16 vCPUs (AMD EPYC, Intel Xeon).", "a batch of HSE06 relaxations in our DFT code, 25 runs (2 to 106 atoms): 12 to 498 s each on 16 vCPUs (AMD EPYC).", "a batch of HSE06 single points in our DFT code, 6 runs (106 atoms): 41 to 54 s each on 16 vCPUs (AMD EPYC, Intel Xeon)."]}